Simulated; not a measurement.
{"formula": "ScI3", "space_group": "R-3", "property": "Seebeck coefficient against doping and temperature", "of": {"carriers": "electrons"}, "method": {"name": "Boltzmann equation at a constant relaxation time, on HSE06's bands with spin–orbit coupling, as our own script fitted them to its levels and r²SCAN's", "program": "The DFT code and BoltzTraP2 26.3.1", "known_error": "In our only tests with gaps over 1 eV in r²SCAN, on three oxides and TiCoSb, whose gaps reach 2.2 eV, it fell short of all 14 measured coefficients, typically by a third."}, "notes": ["BoltzTraP2 interpolated the bands from 135 k-points that symmetry leaves distinct, and misses further points near the edges by about 2 meV.", "Each mass is that of one parabolic band with as many electrons and the same conductivity or Seebeck coefficient.", "The values without an axis are for grains of all orientations side by side.", "While one sign of carrier conducts, the coefficient depends on how the relaxation time changes with energy, and not on its length. The second set of values has scattering in proportion to the density of states, which in doped crystals missed measurements by more, nearly always falling short, and sometimes had the wrong sign.", "Doping only moves the Fermi level in the static crystal's bands, which is crude at 10²¹ per cm³. Phonon drag and polarons are left out, and whether the crystal can be so doped or so heated isn't calculated.", "The remaining notes are on the crystal's structure and ground state.", "The gap of a halide in r²SCAN+rVV10 is typically 25 to 35% too narrow, by our tests.", "With spin–orbit coupling a gap in r²SCAN+rVV10 is usually too narrow, so it needn't be nearer the real one than the gap without."], "caution": "Some of these results are doubtful; see the notes after them.", "values": {"net_doping_per_cm3": [1e+18, 1e+19, 1e+20, 1e+21], "seebeck_coefficient_microvolt_per_K": {"300 K": [-727, -528, -331, -141], "600 K": [-784, -585, -387, -188], "900 K": [-807, -609, -410, -210]}, "seebeck_coefficient_with_scattering_by_density_of_states_microvolt_per_K": {"300 K": [-684, -486, -290, -116], "600 K": [-763, -564, -366, -173], "900 K": [-798, -599, -401, -204]}, "seebeck_coefficient_by_axis_microvolt_per_K": {"a": {"300 K": [-728, -529, -332, -143], "600 K": [-786, -587, -389, -190], "900 K": [-809, -611, -412, -212]}, "c": {"300 K": [-718, -519, -321, -123], "600 K": [-764, -566, -367, -167], "900 K": [-788, -590, -391, -190]}}, "conductivity_over_relaxation_time_1e18_per_ohm_m_s": {"300 K": [0.012, 0.12, 1.2, 11], "600 K": [0.009, 0.09, 0.89, 8.2], "900 K": [0.0071, 0.071, 0.7, 6.5]}, "conductivity_over_relaxation_time_by_axis_1e18_per_ohm_m_s": {"a": {"300 K": [0.016, 0.16, 1.6, 14], "600 K": [0.012, 0.12, 1.2, 11], "900 K": [0.0097, 0.097, 0.96, 9.0]}, "c": {"300 K": [0.0037, 0.037, 0.37, 3.2], "600 K": [0.0025, 0.025, 0.24, 2.2], "900 K": [0.0018, 0.018, 0.17, 1.6]}}, "fermi_level_above_the_conduction_band_bottom_eV": {"300 K": [-0.16, -0.1, -0.04, 0.03], "600 K": [-0.38, -0.26, -0.13, 0.0], "900 K": [-0.6, -0.42, -0.24, -0.05]}, "conductivity_mass_in_electron_masses": {"300 K": [2.3, 2.3, 2.4, 2.6], "600 K": [3.1, 3.1, 3.2, 3.4], "900 K": [4.0, 4.0, 4.0, 4.3]}, "seebeck_mass_in_electron_masses": {"300 K": [6.1, 6.1, 6.1, 5.6], "600 K": [4.7, 4.7, 4.7, 4.3], "900 K": [3.8, 3.8, 3.8, 3.5]}, "highest_power_factor_over_relaxation_time_1e10_W_per_m_K2_s": {"300 K": 22, "600 K": 29, "900 K": 29}, "doping_at_that_power_factor_per_cm3": {"300 K": 7e+20, "600 K": 1e+21, "900 K": 1e+21}, "seebeck_coefficient_at_that_power_factor_microvolt_per_K": {"300 K": -175, "600 K": -188, "900 K": -210}, "gap_of_these_bands_eV": 2.66}, "structure": {"cell": {"a": 7.173, "c": 20.402}, "sites": [["Sc", "6c", 0, 0, 0.1664], ["I", "18f", 0.0007, 0.3459, 0.4182]], "relaxed_in": "r²SCAN+rVV10", "starting_structure": "a calculated one from the Materials Cloud three-dimensional crystals database, as copied in the data set Massive Atomic Diversity"}, "ground_state": {"method": "r²SCAN+rVV10", "program": "dft", "energy_above_hull_meV_per_atom": 0, "magnetic_order": "none"}, "notes_on_the_results": {"notes": ["The bands are r²SCAN's, corrected by a fit to HSE06's own levels at 34 k-points. Near the edges the fit misses a point that is left out of it by about 2 meV, on average.", "The bands have a gap of 2.66 eV, against a gap of 1.98 eV in r²SCAN with spin–orbit coupling.", "Within 0.3 eV of their bottom, the conduction bands have minima at the zone-boundary point k = (0.5, 0, 0.5) (3 valleys) and at a point near k = (0.35, 0.35, 0) (2 valleys, 0.27 eV higher). Here k is in the reciprocal axes of the conventional cell. Valleys with a barrier of under 15 meV between them count as one.", "The highest power factor is sought among the dopings of 10¹⁷ to 10²¹ per cm³ that give the coefficient the carriers' own sign, and leave the Fermi level within 0.5 eV of the gap. At 600 and 900 K it is still rising at one of those limits."]}, "run_times": {"this_property": ["r²SCAN single point, 2 runs (8 atoms): 8 s (50 k-points) and 11 s (162 k-points) on 4 vCPUs (AMD EPYC).", "r²SCAN single point with band energies, 3 runs (8 atoms, 50 k-points): from 12 s (bands at 19 k-points) to 16 s (bands at 41 k-points) on 4 vCPUs (AMD EPYC), summing to 41 s.", "r²SCAN+SOC single point with band energies, 7 runs (8 atoms, 50 k-points): from 6 s (bands at 5 k-points) to 20 s (bands at 66 k-points) on 16 vCPUs, summing to 78 s.", "Gaussian-process model of a hybrid's correction to the bands, 3 runs: 2 s each on 4 vCPUs (AMD EPYC), summing to 6 s.", "HSE06+SOC single point with band energies, 2 runs (8 atoms, 16 k-points, light settings): 90 s (bands at 12 k-points) and 2.2 min (bands at 18 k-points) on 16 vCPUs (AMD EPYC).", "BoltzTraP2, band interpolation and Boltzmann transport (8 atoms, 10 bands, 135 irreducible k-points): 8 s on 4 vCPUs (AMD EPYC).", "BoltzTraP2, band interpolation and search for valleys (8 atoms, 10 bands, 135 irreducible k-points): 5 s on 4 vCPUs (AMD EPYC).", "Together these used 86 vCPU-minutes."]}}